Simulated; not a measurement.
{"formula": "Bi12O16F5", "space_group": "P-1", "property": "a calculation that gave no result", "of": {"calculation": "a calculation of field gradients", "settings": {"element": "Bi", "spin_orbit": false}}, "method": {"name": "a calculation of field gradients, for the crystal as relaxed in r²SCAN", "program": "dft"}, "notes": ["The remaining notes are on the crystal's structure and ground state.", "r²SCAN can choose the wrong magnetic order, or give one to a crystal that really has none."], "caution": "The crystal's structure or ground state is in some doubt; see the notes after the results.", "structure": {"cell": {"a": 7.684, "b": 10.444, "c": 13.393, "alpha": 79.19, "beta": 84.46, "gamma": 85.98}, "sites": [["Bi", "2i", 0.0307, 0.4332, 0.8697], ["Bi", "2i", 0.0773, 0.2596, 0.6372], ["Bi", "2i", 0.1219, 0.052, 0.3802], ["Bi", "2i", 0.1832, 0.8996, 0.1383], ["Bi", "2i", 0.2157, 0.4367, 0.3913], ["Bi", "2i", 0.2425, 0.737, 0.8854], ["Bi", "2i", 0.2594, 0.2737, 0.1103], ["Bi", "2i", 0.2926, 0.5721, 0.6332], ["Bi", "2i", 0.319, 0.1037, 0.862], ["Bi", "2i", 0.3711, 0.9468, 0.6176], ["Bi", "2i", 0.4211, 0.7491, 0.3704], ["Bi", "2i", 0.4593, 0.59, 0.1188], ["O", "2i", 0.0082, 0.635, 0.9359], ["O", "2i", 0.0491, 0.2057, 0.8083], ["O", "2i", 0.077, 0.4492, 0.6951], ["O", "2i", 0.0962, 0.0637, 0.5527], ["O", "2i", 0.1358, 0.6167, 0.4451], ["O", "2i", 0.1743, 0.8672, 0.3133], ["O", "2i", 0.2237, 0.4599, 0.1647], ["O", "2i", 0.2305, 0.7264, 0.0633], ["O", "2i", 0.2672, 0.5789, 0.7968], ["O", "2i", 0.2895, 0.2679, 0.9481], ["O", "2i", 0.3007, 0.3784, 0.5429], ["O", "2i", 0.327, 0.1411, 0.6841], ["O", "2i", 0.3845, 0.9589, 0.4465], ["O", "2i", 0.4423, 0.5403, 0.328], ["O", "2i", 0.451, 0.7879, 0.2], ["O", "2i", 0.4866, 0.6275, 0.9407], ["F", "1a", 0, 0, 0], ["F", "1d", 0.5, 0, 0], ["F", "2i", 0.0178, 0.9176, 0.7871], ["F", "2i", 0.1233, 0.7771, 0.6182], ["F", "2i", 0.4573, 0.2519, 0.3735], ["F", "2i", 0.4778, 0.0776, 0.2163]], "relaxed_in": "r²SCAN", "starting_structure": "a calculated one from the Alexandria database"}, "ground_state": {"method": "r²SCAN", "program": "dft", "energy_above_hull_meV_per_atom": 44, "magnetic_order": "ferromagnetic", "kind_of_order_is_decided_in_this_method": false}, "notes_on_the_results": {"notes": ["It was stopped before it finished.", "The remaining notes are on the crystal's structure and ground state.", "The crystal's relaxation began in space group C2 with 33 atoms in the primitive cell, and didn't keep that symmetry.", "The magnetic order is undecided, since the lowest states are too close to rank with confidence.", "The gap depends on the order: in r²SCAN and on the same k-points, another state, with opposed spins and no net moment, has a gap that is 0.06 eV wider.", "The ground state's band edges weren't searched for again with spin–orbit coupling, so its gap with that may be too wide.", "In r²SCAN, a gap as narrow as this crystal's is often half the real one, or less."]}, "run_times": {"this_calculation": ["r²SCAN single point with electric field gradients, out of memory (132 atoms, 60 k-points, spin-polarised, 800 eV cutoff): 25 s on 16 vCPUs (Intel Xeon)."]}}